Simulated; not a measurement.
{"formula": "C7H8CuIN2O", "space_group": "P-1", "property": "relaxed structure and formation energy", "method": {"name": "r²SCAN+rVV10", "program": "dft", "known_error": "On molecular and organic crystals with hydrogen in our tests, none with a Hubbard U, it put 14 formation energies 0.1 eV per atom below their measured enthalpies, and made volumes 5% too small, on average. Its competing phases and elements may have used one too. Put on one zero, their energies agreed within 0.13 meV per atom in nine of ten, but about one magnetic run in fifty ended in another state."}, "notes": ["The values with spin–orbit coupling rest on a further run, with no atom moved. All the others leave it out.", "The hull is built from a list of measured and predicted phases of these elements, in the same method. Most of those were relaxed by a learned potential and then loosely by DFT, which in a few left the potential's cell as it was.", "In our tests the cohesive energies of 22 transition metals missed by 0.4 eV per atom on average, and a compound carries its elements' errors in proportion.", "The formation energy leaves out zero-point energy, which matters with so much hydrogen.", "An organic compound can lie far above the hull and still keep, since its bonds change only over high barriers.", "The groups are judged by their atoms' distances, and leave out bonds to metals.", "A label such as N1 counts that element's sites, in the structure's order.", "The formation energy is relative to N₂ molecules, H₂ molecules, fcc Cu, graphite, O₂ molecules and solid I₂.", "Our list of phases has no other structure of this formula, so none was compared.", "r²SCAN binds monovalent Cu in halides too weakly against divalent Cu and the metal, by 0.3 to 0.5 eV for each Cu atom in our tests against measurement. So it makes the real CuCl, CuBr and CuI unstable, and halides with less Cu too stable.", "r²SCAN+rVV10 puts Cu's and Ag's filled d levels too high, so such a compound's gap is typically 0.6 to 1.1 eV too narrow, and can close."], "structure": {"cell": {"a": 7.392, "b": 7.89, "c": 8.77, "alpha": 111.71, "beta": 99.87, "gamma": 107.61}, "sites": [["N", "2i", 0.1653, 0.133, 0.4091], ["N", "2i", 0.2528, 0.6338, 0.706], ["H", "2i", 0.0388, 0.7447, 0.1802], ["H", "2i", 0.104, 0.6895, 0.52], ["H", "2i", 0.205, 0.2725, 0.9099], ["H", "2i", 0.1276, 0.2538, 0.6997], ["H", "2i", 0.1907, 0.0747, 0.0474], ["H", "2i", 0.3607, 0.881, 0.1373], ["H", "2i", 0.3907, 0.1286, 0.5404], ["H", "2i", 0.396, 0.6018, 0.9113], ["Cu", "2i", 0.3073, 0.4264, 0.5296], ["C", "2i", 0.0034, 0.9829, 0.7138], ["C", "2i", 0.0784, 0.2034, 0.7922], ["C", "2i", 0.1209, 0.8868, 0.7748], ["C", "2i", 0.1529, 0.7315, 0.6574], ["C", "2i", 0.2031, 0.9479, 0.9514], ["C", "2i", 0.2991, 0.842, 0.0017], ["C", "2i", 0.3191, 0.6858, 0.8763], ["O", "2i", 0.2599, 0.0246, 0.4586], ["I", "2i", 0.3392, 0.5466, 0.2857]], "relaxed_in": "r²SCAN+rVV10", "before_relaxation": {"source": "a measured one from the Crystallography Open Database", "space_group": "P-1", "cell": {"a": 7.512, "b": 8.015, "c": 8.886, "alpha": 111.88, "beta": 101.38, "gamma": 106.57}, "sites": [["N", "2i", 0.1649, 0.1353, 0.4103], ["N", "2i", 0.2534, 0.6359, 0.7075], ["H", "2i", 0.0239, 0.7593, 0.2434], ["H", "2i", 0.1035, 0.6937, 0.5382], ["H", "2i", 0.134, 0.2536, 0.9149], ["H", "2i", 0.1881, 0.2458, 0.7477], ["H", "2i", 0.1906, 0.0538, 0.0318], ["H", "2i", 0.3482, 0.8741, 0.1206], ["H", "2i", 0.3728, 0.1203, 0.5366], ["H", "2i", 0.384, 0.6165, 0.9138], ["Cu", "2i", 0.3177, 0.4336, 0.5302], ["C", "2i", 0.0017, 0.98, 0.7094], ["C", "2i", 0.0819, 0.199, 0.789], ["C", "2i", 0.1212, 0.8849, 0.7735], ["C", "2i", 0.1542, 0.7316, 0.6579], ["C", "2i", 0.2016, 0.9442, 0.9492], ["C", "2i", 0.298, 0.8408, 0.0019], ["C", "2i", 0.3195, 0.688, 0.8775], ["O", "2i", 0.2643, 0.0298, 0.4614], ["I", "2i", 0.3348, 0.5427, 0.284]]}}, "values": {"formation_energy_eV_per_atom": -0.091, "energy_above_hull_meV_per_atom": 277, "cohesive_energy_eV_per_atom": 4.63, "band_gap_eV": 1.71, "gap_is_direct": false, "least_direct_gap_eV": 1.74, "density_g_per_cm3": 2.53, "volume_Å3_per_atom": 10.73, "magnetic_order": "none", "formation_energy_with_spin_orbit_eV_per_atom": -0.09, "band_gap_with_spin_orbit_eV": 1.69, "least_direct_gap_with_spin_orbit_eV": 1.72, "covalent_groups_of_non_metals_per_formula_unit": {"C7H8N2O": 1}, "dimensions_of_bonding": 1, "is_polar": false, "nearest_neighbours_Å": {"H–O": 0.99, "H–C": 1.08, "N–C": 1.29, "C–C": 1.38, "N–Cu": 1.98, "H–I": 2.42}, "neighbours": {"N1": "1 C at 1.29 Å, 1 O at 1.39 Å (C–N–O 111°) and 1 Cu at 1.98 Å", "N2": "2 C at 1.34 and 1.35 Å (118° apart) and 1 Cu at 1.99 Å", "H1, H2, H3, H4, H5, H6 and H8": "1 C at 1.08 to 1.10 Å", "H7": "1 O at 0.99 Å, facing 1 I at 2.42 Å (O–H···I 160°)", "Cu": "2 N at 1.98 and 1.99 Å (131° apart) and 2 I at 2.66 and 2.73 Å [CuN₂I₂, with angles of 99 to 131°]", "C1": "1 N at 1.29 Å and 2 C at 1.47 and 1.49 Å", "C2": "3 H (2 at 1.09 and 1 at 1.10 Å) and 1 C at 1.49 Å", "C3": "3 C (1 at 1.39, 1 at 1.40 and 1 at 1.47 Å)", "C4 and C7": "1 H at 1.08 Å, 1 N at 1.34 to 1.35 Å and 1 C at 1.38 to 1.39 Å (N–C–C 123°)", "C5 and C6": "1 H at 1.08 to 1.09 Å and 2 C at 1.38 to 1.40 Å (C–C–C 119°)", "O": "1 H at 0.99 Å and 1 N at 1.39 Å", "I": "1 H at 2.42 Å (bonded to another atom) and 2 Cu at 2.66 and 2.73 Å (Cu–I–Cu 66°)"}, "shortest_distances_of_other_pairs_Å": {"Cu–O": 2.89, "Cu–C": 2.91, "Cu–Cu": 2.95}, "lowest_mixture_of_other_formulas": [{"formula": "C", "share_of_atoms": 0.338}, {"formula": "NH4I", "space_group": "P4/nmm", "share_of_atoms": 0.3, "formation_energy_eV_per_atom": -0.499, "structure_is_from": "the Materials Project"}, {"formula": "NH3·H2O", "space_group": "Pbca", "share_of_atoms": 0.175, "formation_energy_eV_per_atom": -0.675}, {"formula": "NH4CH2O2N", "space_group": "Ibam", "share_of_atoms": 0.138, "formation_energy_eV_per_atom": -0.731, "structure_is_from": "the Materials Project"}, {"formula": "Cu", "share_of_atoms": 0.05}], "energy_above_that_mixture_meV_per_atom": 277}, "measured": ["Measured at 153 K: a = 7.512 Å, b = 8.015 Å, c = 8.886 Å, α = 111.88°, β = 101.38° and γ = 106.57° (Acta Crystallographica C, 2004; COD 2013861). The relaxed volume is 4.1% smaller. In the measured cell, the relaxed fractional coordinates put every atom but H within 0.09 Å of its measured place, and every H within 0.60 Å. A measured place of H is often rough, above all where it was found with X-rays, which hardly see H and put it too near the atom that it is bonded to.", "Measured: volume 11.18 Å³/atom (153 K, diffraction)."], "notes_on_the_results": {"notes": ["DFT reaches this structure both by itself and after a learned potential has taken the relaxation's first steps. No distortion of lower symmetry was looked for, except any that an order of spins or orbitals brings, so the crystal may be unstable against one.", "The strongest bonds, judged by their lengths, form chains, and the shortest contact between those is H–H at 2.45 Å. Between atoms other than H it is C–O at 3.21 Å.", "No moments survive from a start with parallel spins.", "The band gap is indirect, from the zone-boundary point k = (0.5, −0.5, 0) to the zone-boundary point k = (0, 0.5, −0.5). The least direct gap lies at the zone-boundary point k = (0, 0.5, −0.5). Here k is in the reciprocal axes of the conventional cell."]}, "run_times": {"relaxation_and_ground_state": ["The learned potential PET-MAD, first guess at the structure, which DFT may not use (40 atoms): 19 s on 4 vCPUs (Intel Xeon).", "r²SCAN+rVV10 single point, 3 runs (40 atoms): from 10 s (18 k-points) to 18 s (3×3×3 k-mesh, spin-polarised) on 16 vCPUs (AMD EPYC), summing to 41 s.", "r²SCAN+rVV10 relaxation, 4 runs (40 atoms): from 19 s (18 k-points, 12 steps) to 53 s (3×3×3 k-mesh, 19 steps) on 16 vCPUs (AMD EPYC), summing to 2.5 min.", "r²SCAN+rVV10 single point with band energies, 2 runs (40 atoms, 3×3×3 k-mesh): 10 s (bands at 31 k-points) and 15 s (bands at 92 k-points) on 16 vCPUs (AMD EPYC).", "r²SCAN+rVV10+SOC single point with band energies (40 atoms, 18 k-points, bands at 13 k-points): 24 s on 16 vCPUs (AMD EPYC).", "Together these used 66 vCPU-minutes."]}}